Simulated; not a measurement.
{"formula": "Ba4LaTa3O12", "space_group": "Im-3m", "property": "electric field gradients and quadrupole couplings", "method": {"name": "r²SCAN", "program": "dft", "known_error": "In our tests on 74 crystals, 83 quadrupole couplings of various elements lay typically 10% from the measured ones, and within 25% four times in five, though small ones can be far off."}, "notes": ["The gradients are for atoms at rest. Vzz is the tensor's principal value of largest size. A coupling is the size of eQVzz/h, for the isotope's tabulated quadrupole moment Q (Stone, IAEA, INDC(NDS)-0833, 2021). A site's number counts its element's sites in the structure's order.", "Spin–orbit coupling is left out, which can move the gradients at and beside Ta. In our tests it moved some heavy elements' by next to nothing, and Bi's in Bi₂Se₃ by over half."], "caution": "Some of these results are doubtful; see the notes after them.", "structure": {"cell": {"a": 8.447}, "sites": [["Ba", "8c", 0.25, 0.25, 0.25], ["La", "2a", 0, 0, 0], ["Ta", "6b", 0, 0.5, 0.5], ["O", "12d", 0.25, 0, 0.5], ["O", "12e", 0.2712, 0, 0]], "relaxed_in": "r²SCAN", "starting_structure": "a calculated one from the Alexandria database"}, "values": {"sites": {"Ba": {"Vzz_1e21_V_per_m2": 5.25, "asymmetry": 0.0, "isotope": "137Ba", "quadrupole_coupling_size_MHz": 30.0, "highest_NQR_line_MHz": 15.0}, "La": {"Vzz_1e21_V_per_m2": 0.0}, "Ta": {"Vzz_1e21_V_per_m2": -56.3, "asymmetry": 0.0, "isotope": "181Ta", "quadrupole_coupling_size_MHz": 4316, "highest_NQR_line_MHz": 925}, "O1": {"Vzz_1e21_V_per_m2": 3.2, "asymmetry": 0.0, "Vzz_axis": "along ⟨100⟩ (towards a neighbouring Ta)", "isotope": "17O", "quadrupole_coupling_size_MHz": 1.98, "highest_NQR_line_MHz": 0.593}, "O2": {"Vzz_1e21_V_per_m2": -4.02, "asymmetry": 0.0, "Vzz_axis": "along ⟨100⟩ (towards a neighbouring Ta)", "isotope": "17O", "quadrupole_coupling_size_MHz": 2.49, "highest_NQR_line_MHz": 0.746}}}, "ground_state": {"method": "r²SCAN", "program": "dft", "energy_above_hull_meV_per_atom": 100, "magnetic_order": "none"}, "notes_on_the_results": {"notes": ["By Löwdin's projections, O1's p orbital along the axis of Vzz holds 1.61 electrons, and the two across it 1.69 each on average; O2's p orbital along the axis of Vzz holds 1.66 electrons, and the two across it 1.64 each on average. These counts move charge from anions to cations, so they compare only between sites with like neighbours, and to about 0.03 electron. In our tests an imbalance of under 0.2 electron followed the gradient poorly.", "At Ba and Ta, a coarser mesh of k-points may change the gradient by up to a quarter, or by 0.04 × 10²¹ V/m² where it is small.", "The remaining notes are on the crystal's structure and ground state.", "The ground state's Fermi level lies about 0.6 eV above a gap of about 3.4 eV, with 2 electrons between them for every 20 atoms."]}, "run_times": {"this_property": ["r²SCAN single point with electric field gradients (20 atoms, 9×9×9 k-mesh): 10 s on 16 vCPUs (Intel Xeon).", "r²SCAN single point with electric field gradients (20 atoms, 7×7×7 k-mesh): 24 s on 4 vCPUs (Intel Xeon).", "r²SCAN single point (20 atoms, 7×7×7 k-mesh): 34 s on 4 vCPUs (Intel Xeon).", "Together these used 6.5 vCPU-minutes."]}}